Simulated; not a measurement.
{"material": "amorphous Ge₂₅In₁₃Se₆₂", "family": "selector and phase-change alloys", "design": {"base": "Se", "second": "Ge", "second_percent": 25, "third": "In", "third_percent": 13, "fourth": null, "fourth_percent": 0}, "nominal_atomic_percent": {"Ge": 25.0, "In": 13.0, "Se": 62.0}, "method": "One cell of this glass, which learned potentials quenched from the melt and DFT then relaxed. One cell's values scatter about the glass's. The melts were cooled under a load, which was chosen to bring six trial glasses near their measured densities. So fast a quench leaves more disorder than a real glass has, and the composition may really crystallise or unmix. VASP then calculated the cells in r²SCAN+rVV10 at one k-point, without spin. A cell counts as relaxed if no force is over 0.15 eV/Å. A learned potential proposes how the ions follow a strain or a field, and directions in which it slides are pinned. That can leave one cell's modulus a fifth too high. The moduli are Voigt's averages, an upper bound. Neighbours are counted within 0.4 Å of the sum of their covalent radii but not across four-membered rings, and their means are over the atoms. The mean bond length averages each kind of bond's median. The formation energy is from the elements' crystals and molecules, whose runs had their own cutoff and k-meshes, with no correction. The electrons' responses are plain r²SCAN's. The spectrum is of independent electrons on a finer mesh, with the empty bands raised by HSE06's shift. Tauc's line is fitted where α is 100,000 to 400,000 per cm. The index is at 1550 nm, from that spectrum alone. The index leaves out the defects' absorption, below the Tauc gap or under 0.25 eV in r²SCAN. A nearly gapless cell's index can be a fifth from the others'.", "check_against_measurements": {"summary": "Against measurements on chalcogenide films and glasses, this method's mean error, and its root-mean-square error in a change, were: density 3% low and 4% (32 cases, and 1 with no value); Young's modulus 14% low and 20% (32 cases); index 7% high and 11% (18 cases); dielectric constant κ 4% high and 24% (8 cases, and 2 with no value); Tauc gap 22% low and 29% (27 cases). Over amorphous materials of all sorts, they were 1% high and 2% for 50 bond lengths, and 1% high and 13% for 53 coordination numbers. Between like materials the Tauc gap did no better than predicting no change. There were too few cases to judge dielectric constant κ. No formation energy or thermal conductivity was compared.", "properties": {"density": {"bar": "met", "least_change_taken_as_resolved": "10%"}, "Young's modulus": {"bar": "missed, with an error in a change of 20%, against a bar of 13% and 44% for predicting no change", "least_change_taken_as_resolved": "22%"}, "refractive index": {"bar": "missed, with an error in a change of 11%, against a bar of 3.5% and 22% for predicting no change", "least_change_taken_as_resolved": "13%"}, "mean bond length": {"bar": "missed, with an error in a change of 2.7% among films, against a bar of 2% and 22% for predicting no change", "least_change_taken_as_resolved": "4%"}, "mean coordination number": {"bar": "missed, with an error in a change of 13% (15% among films), against a bar of 10% and 69% for predicting no change", "least_change_taken_as_resolved": "17%"}}, "failed": {"Tauc gap, between like materials": "an error in a change of 29%, against a bar of 9% and 24% for predicting no change"}}, "atoms_in_the_cell": {"Ge": 25, "In": 12, "Se": 61}, "density_g_per_cm3": 4.801, "youngs_modulus_gpa": 27.799, "mean_coordination": 3.02, "mean_bond_length_angstrom": 2.516, "formation_energy_ev_per_atom": -0.319, "static_dielectric_constant": 13.605, "refractive_index": 2.723, "tauc_gap_ev": 1.472, "bulk_modulus_gpa": 20.515, "shear_modulus_gpa": 10.909, "electronic_dielectric_constant": 7.201, "hse06_gap_between_levels_at_gamma_ev": 1.497, "failures": [], "structure_from_the_learned_potential": {"cubic_cell_side_angstrom": 13.942, "positions_angstrom": {"Ge": [[3.799, 10.489, 12.801], [12.025, 5.751, 13.183], [3.836, 0.526, 2.296], [10.038, 12.476, 11.339], [7.873, 12.806, 7.379], [12.726, 7.219, 2.323], [7.07, 5.98, 4.07], [0.488, 13.551, 1.192], [7.133, 12.499, 0.504], [1.764, 6.161, 1.16], [11.368, 7.249, 5.721], [11.134, 0.255, 8.025], [8.16, 10.111, 0.049], [11.569, 0.717, 3.525], [0.454, 12.516, 7.617], [11.612, 11.588, 0.512], [0.027, 2.274, 8.523], [1.23, 9.468, 10.211], [6.617, 5.041, 10.627], [11.063, 3.661, 6.822], [4.177, 7.374, 5.662], [7.081, 12.919, 4.081], [3.347, 3.531, 9.624], [0.877, 6.203, 5.156], [6.667, 2.474, 2.85]], "In": [[4.763, 0.519, 9.407], [10.977, 1.443, 13.872], [4.432, 3.639, 13.422], [6.291, 11.29, 10.5], [3.546, 4.292, 3.609], [7.768, 9.435, 5.485], [9.823, 3.159, 10.317], [4.61, 11.245, 6.961], [1.088, 9.238, 6.806], [5.228, 7.733, 13.656], [13.836, 2.881, 1.445], [8.616, 6.306, 7.924]], "Se": [[7.45, 3.267, 9.311], [8.313, 0.963, 3.6], [1.934, 8.208, 4.476], [3.575, 2.005, 11.456], [1.323, 0.297, 8.969], [5.636, 12.048, 2.44], [5.096, 9.635, 4.951], [7.865, 4.455, 2.406], [13.499, 10.568, 8.792], [13.697, 11.345, 1.566], [1.013, 4.133, 9.585], [13.273, 2.967, 6.335], [11.27, 2.846, 2.197], [5.203, 2.611, 4.617], [2.368, 4.602, 5.893], [3.794, 9.522, 0.966], [1.85, 11.669, 5.912], [12.003, 7.53, 11.587], [9.615, 1.701, 6.916], [4.84, 6.576, 3.274], [8.71, 10.478, 11.531], [10.858, 6.285, 1.222], [13.406, 6.867, 7.013], [6.813, 4.555, 12.915], [2.814, 8.6, 8.649], [7.183, 13.715, 9.692], [13.552, 1.042, 13.392], [10.405, 13.33, 1.563], [12.053, 1.529, 9.856], [5.249, 12.442, 12.739], [9.227, 0.675, 12.039], [9.947, 8.501, 7.151], [12.167, 11.929, 12.151], [10.428, 3.973, 12.714], [2.645, 2.967, 1.558], [10.391, 9.642, 0.86], [4.12, 2.361, 7.755], [12.541, 13.254, 6.361], [4.912, 9.048, 11.269], [4.454, 5.606, 9.757], [7.811, 7.038, 10.259], [3.775, 12.042, 9.3], [8.455, 7.774, 3.6], [5.688, 13.47, 5.97], [0.216, 0.782, 3.244], [0.356, 8.2, 0.925], [10.294, 12.204, 8.969], [7.075, 10.424, 7.987], [3.291, 6.081, 13.09], [13.518, 5.238, 3.463], [12.018, 8.745, 4.004], [6.677, 5.503, 6.353], [0.204, 7.329, 10.587], [10.345, 5.14, 5.088], [7.736, 7.761, 13.915], [5.727, 1.533, 0.853], [0.234, 4.766, 13.502], [2.653, 13.416, 0.356], [10.917, 5.052, 8.743], [8.937, 11.584, 4.597], [1.586, 10.986, 12.003]]}}, "structure_relaxed_by_dft": {"cubic_cell_side_angstrom": 14.045, "positions_angstrom": {"Ge": [[3.951, 10.144, 12.885], [11.982, 5.816, 13.345], [3.932, 0.503, 2.323], [10.105, 12.755, 11.404], [7.825, 13.18, 7.603], [12.882, 7.372, 2.29], [7.083, 6.102, 4.031], [0.522, 13.771, 1.217], [7.104, 12.544, 0.405], [1.754, 6.318, 0.948], [11.463, 7.34, 5.681], [11.442, 0.481, 8.222], [8.264, 10.192, 0.044], [11.677, 0.777, 3.596], [0.62, 12.539, 8.264], [11.67, 11.822, 0.491], [0.596, 2.183, 8.226], [1.089, 9.23, 10.387], [6.723, 5.025, 10.531], [11.298, 3.781, 6.764], [4.221, 7.425, 5.713], [7.095, 13.088, 4.14], [3.294, 3.472, 9.693], [0.893, 6.326, 5.192], [6.658, 2.564, 2.874]], "In": [[4.049, 0.058, 9.518], [11.071, 1.546, 13.962], [4.261, 3.734, 13.463], [6.368, 11.312, 10.567], [3.566, 4.349, 3.683], [7.922, 9.541, 5.504], [10.106, 3.171, 10.321], [4.864, 11.238, 6.997], [1.076, 9.315, 6.982], [5.546, 7.379, 13.461], [13.906, 3.041, 1.524], [8.762, 6.288, 7.824]], "Se": [[7.669, 3.225, 9.36], [8.305, 1.059, 3.685], [1.958, 8.365, 4.591], [3.507, 2.028, 11.596], [1.302, 13.839, 10.068], [5.632, 12.262, 2.442], [5.253, 9.664, 4.984], [7.835, 4.547, 2.362], [13.533, 10.504, 9.014], [13.78, 11.564, 1.494], [1.102, 4.255, 9.52], [13.406, 3.232, 6.094], [11.338, 2.89, 2.284], [5.239, 2.682, 4.692], [2.428, 4.771, 5.982], [4.188, 9.164, 0.926], [1.892, 11.773, 6.362], [11.839, 7.604, 11.776], [9.886, 1.782, 6.947], [4.818, 6.654, 3.287], [8.822, 10.72, 11.627], [10.953, 6.358, 1.347], [13.469, 6.956, 7.007], [6.67, 4.734, 12.908], [2.548, 8.19, 8.831], [6.748, 13.874, 9.805], [13.684, 1.171, 13.539], [10.449, 13.542, 1.562], [12.394, 1.802, 9.905], [5.166, 12.273, 12.835], [9.257, 0.803, 12.112], [10.042, 8.597, 7.122], [12.237, 12.224, 12.251], [10.42, 4.045, 12.817], [2.612, 3.128, 1.583], [10.528, 9.829, 0.838], [3.701, 2.029, 7.833], [13.05, 13.538, 6.789], [5.137, 8.874, 11.244], [4.598, 5.451, 9.563], [7.919, 7.025, 10.18], [3.869, 11.474, 9.358], [8.451, 7.905, 3.514], [5.641, 13.578, 6.005], [0.232, 0.886, 3.284], [0.298, 8.353, 0.767], [10.335, 12.561, 9.04], [7.374, 10.672, 8.02], [3.186, 6.142, 12.913], [13.625, 5.402, 3.465], [12.085, 8.869, 3.983], [6.693, 5.609, 6.315], [13.858, 7.219, 10.624], [10.326, 5.293, 5.114], [8.06, 7.845, 13.867], [5.721, 1.658, 0.859], [0.1, 4.828, 13.545], [2.707, 13.492, 0.417], [11.05, 5.151, 8.727], [8.977, 11.781, 4.637], [1.64, 10.56, 12.282]]}}, "run_times": ["melt and quench on a learned NEP in LAMMPS, and an anneal on PET-MAD-S 1.6, 6 runs (96 to 102 atoms): 1,368 to 1,522 s each on 4 vCPUs (AMD EPYC).", "r²SCAN+rVV10 relaxation in VASP, 6 runs (96 to 102 atoms): 329 to 2,188 s each on 16 vCPUs (AMD EPYC, Intel Xeon).", "r²SCAN response to a field in VASP, 4 runs (96 to 102 atoms): 944 to 1,991 s each on 16 vCPUs (AMD EPYC, Intel Xeon).", "r²SCAN+rVV10 force constants in VASP, 4 runs (96 to 102 atoms): 372 to 718 s each on 16 vCPUs (AMD EPYC, Intel Xeon).", "r²SCAN+rVV10 elastic constants in VASP, 6 runs (96 to 102 atoms): 702 to 1,412 s each on 16 vCPUs (AMD EPYC, Intel Xeon).", "HSE06 levels in VASP, 4 runs (96 to 102 atoms): 135 to 265 s each on 16 vCPUs (AMD EPYC, Intel Xeon).", "r²SCAN optical spectrum in VASP, 4 runs (96 to 102 atoms): 388 to 986 s each on 16 vCPUs (AMD EPYC, Intel Xeon)."]}